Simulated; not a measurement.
{"formula": "Mg4CdS5", "space_group": "P3m1", "property": "dielectric response", "method": {"name": "r²SCAN perturbation theory, at 0 K", "program": "dft", "known_error": "In our tests against measurements, in r²SCAN, electronic permittivities of main-group and closed-shell compounds were typically 4% too high (65 crystals), and static ones under 20 were 4% off (85, mostly measured at room temperature)."}, "notes": ["The indices and the reflectance, at normal incidence, hold well below the gap and above the vibrations, and the polarisability is by Clausius and Mossotti's relation. A single permittivity is a mean over directions, and the single index and the reflectance follow from the mean electronic permittivity. The principal indices are listed lowest first, and the birefringence is their spread.", "Tensors have x along a and y in the plane of a and b, and a Born tensor is that of the atom at its site's listed position, with a row for each direction of the field. An element's sites are numbered in the structure's order.", "The listed frequencies are harmonic, at Γ and transverse, with each degenerate set given once. Stability away from Γ wasn't calculated.", "The static permittivity is for a cell that keeps its shape, so it leaves out any part from a piezoelectric strain.", "The remaining notes are on the crystal's structure and ground state.", "The gap in r²SCAN is typically 20 to 30% too narrow, by our tests."], "values": {"static_permittivity": 6.79, "electronic_permittivity": 4.05, "ionic_permittivity": 2.74, "refractive_index": 2.01, "principal_refractive_indices": [2.008, 2.008, 2.019], "birefringence": 0.011, "reflectance_below_the_gap": 0.113, "electronic_polarisability_Å3_per_formula_unit": 27.9, "static_permittivity_tensor": [[6.62, 0, 0], [0, 6.62, 0], [0, 0, 7.12]], "electronic_permittivity_tensor": [[4.03, 0, 0], [0, 4.03, 0], [0, 0, 4.08]], "born_charges_e": [{"site": "Mg1", "mean": 1.95, "tensor": [[1.85, 0, 0], [0, 1.85, 0], [0, 0, 2.13]]}, {"site": "Mg2", "mean": 1.96, "tensor": [[1.89, 0, 0], [0, 1.89, 0], [0, 0, 2.09]]}, {"site": "Mg3", "mean": 1.96, "tensor": [[1.89, 0, 0], [0, 1.89, 0], [0, 0, 2.09]]}, {"site": "Mg4", "mean": 1.89, "tensor": [[1.89, 0, 0], [0, 1.89, 0], [0, 0, 1.88]]}, {"site": "Mg5", "mean": 1.88, "tensor": [[1.86, 0, 0], [0, 1.86, 0], [0, 0, 1.92]]}, {"site": "Mg6", "mean": 1.95, "tensor": [[1.89, 0, 0], [0, 1.89, 0], [0, 0, 2.09]]}, {"site": "Mg7", "mean": 1.96, "tensor": [[1.89, 0, 0], [0, 1.89, 0], [0, 0, 2.09]]}, {"site": "Mg8", "mean": 1.96, "tensor": [[1.89, 0, 0], [0, 1.89, 0], [0, 0, 2.09]]}, {"site": "Cd1", "mean": 2.0, "tensor": [[2.1, 0, 0], [0, 2.1, 0], [0, 0, 1.81]]}, {"site": "Cd2", "mean": 2.0, "tensor": [[2.1, 0, 0], [0, 2.1, 0], [0, 0, 1.8]]}, {"site": "S1", "mean": -1.96, "tensor": [[-1.89, 0, 0], [0, -1.89, 0], [0, 0, -2.09]]}, {"site": "S2", "mean": -1.96, "tensor": [[-1.89, 0, 0], [0, -1.89, 0], [0, 0, -2.09]]}, {"site": "S3", "mean": -1.96, "tensor": [[-1.9, 0, 0], [0, -1.9, 0], [0, 0, -2.08]]}, {"site": "S4", "mean": -2.01, "tensor": [[-2.09, 0, 0], [0, -2.09, 0], [0, 0, -1.85]]}, {"site": "S5", "mean": -2.01, "tensor": [[-2.09, 0, 0], [0, -2.09, 0], [0, 0, -1.87]]}, {"site": "S6", "mean": -1.95, "tensor": [[-1.89, 0, 0], [0, -1.89, 0], [0, 0, -2.05]]}, {"site": "S7", "mean": -1.96, "tensor": [[-1.89, 0, 0], [0, -1.89, 0], [0, 0, -2.09]]}, {"site": "S8", "mean": -1.96, "tensor": [[-1.89, 0, 0], [0, -1.89, 0], [0, 0, -2.09]]}, {"site": "S9", "mean": -1.88, "tensor": [[-1.86, 0, 0], [0, -1.86, 0], [0, 0, -1.91]]}, {"site": "S10", "mean": -1.86, "tensor": [[-1.86, 0, 0], [0, -1.86, 0], [0, 0, -1.87]]}], "infrared_active_frequencies_cm-1": [26, 26, 42, 55, 60, 61, 63, 68, 79, 87, 92, 106, 133, 172, 186, 206, 236, 249, 250, 260, 287, 297, 326, 328, 328, 329, 331, 332, 333, 335, 335, 343, 359, 378, 393, 396, 409, 416], "permittivity_that_each_adds": [0.0, 0.01, 0.0, 0.0, 0.0, 0.01, 0.02, 0.0, 0.0, 0.0, 0.0, 0.0, 0.0, 0.0, 0.04, 0.04, 0.0, 0.0, 0.39, 0.03, 0.27, 0.0, 0.54, 0.0, 0.0, 0.0, 0.02, 0.01, 0.71, 0.27, 0.29, 0.05, 0.0, 0.0, 0.0, 0.01, 0.0, 0.0], "other_optical_frequencies_cm-1": [], "highest_polar_longitudinal_frequency_cm-1": 423}, "structure": {"cell": {"a": 4.055, "c": 32.621}, "sites": [["Mg", "1a", 0, 0, 0], ["Mg", "1a", 0, 0, 0.1967], ["Mg", "1a", 0, 0, 0.3936], ["Mg", "1a", 0, 0, 0.5905], ["Mg", "1a", 0, 0, 0.7954], ["Mg", "1b", "1/3", "2/3", 0.0983], ["Mg", "1b", "1/3", "2/3", 0.2952], ["Mg", "1b", "1/3", "2/3", 0.4921], ["Cd", "1b", "1/3", "2/3", 0.6916], ["Cd", "1b", "1/3", "2/3", 0.8963], ["S", "1a", 0, 0, 0.1215], ["S", "1a", 0, 0, 0.3184], ["S", "1a", 0, 0, 0.5153], ["S", "1a", 0, 0, 0.72], ["S", "1a", 0, 0, 0.9246], ["S", "1b", "1/3", "2/3", 0.023], ["S", "1b", "1/3", "2/3", 0.2199], ["S", "1b", "1/3", "2/3", 0.4168], ["S", "1b", "1/3", "2/3", 0.6134], ["S", "1b", "1/3", "2/3", 0.8181]], "relaxed_in": "r²SCAN", "starting_structure": "a calculated one from the Alexandria database"}, "ground_state": {"method": "r²SCAN", "program": "dft", "energy_above_hull_meV_per_atom": 21, "magnetic_order": "none"}, "notes_on_the_results": {"notes": ["Of the 2.74 that the ions add to the mean permittivity, 0.71 comes from the vibration at 333 cm⁻¹ (kinetic energy 57% Mg and 43% S), 0.54 from that at 326 cm⁻¹ (55% Mg and 45% S) and 0.39 from that at 250 cm⁻¹ (81% S and 19% Cd). The polar vibrations' mean frequency, weighted by what each adds and taken over inverse squares, is 306 cm⁻¹. That leaves out those under 206 cm⁻¹, which together add only 0.09.", "The lowest optical vibration's kinetic energy is 44% Cd, 37% S and 19% Mg, and the highest one's 57% Mg and 43% S."]}, "run_times": {"this_property": ["r²SCAN DFPT Γ-point phonons, permittivity and Born charges with their ground state (20 atoms, 49 k-points, further k-points of its own for the field's response): 2.1 min on 16 vCPUs (AMD EPYC)."]}}